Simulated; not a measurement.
{"material": "amorphous SiO₂/largely crystalline HfO₂ with an oxide layer of 75% Ba and 25% B", "family": "dipole layers between amorphous silica and largely crystalline hafnia", "design": {"dopant": "B", "codopant": "Ba", "share": 75}, "added_cations_1e14_per_cm2": {"B": 1.81, "Ba": 5.44}, "method": "Learned potentials made this structure. NEP89 quenched the two films, and PET-MAD relaxed them, and then, with every mass set to 25 u, melted the middle of the stack at 5000 K, held it at 3200 K for 4.5 ps, cooled it to 1400 K in 9 ps and then to 100 K, and relaxed it. r²SCAN at 500 eV (PAW, Γ point, dipole correction) then relaxed it for up to 12 steps, towards 0.12 eV/Å. Atoms tagged 0 stayed where the potentials put them, and those tagged 2 moved as one body. The undoped stacks' and crystalline oxides' values were calculated beforehand in the DFT code, with the same PAW files. A threshold shift is the vacuum step of a blank, which is the same stack with a layer of HfO₂, less this stack's.", "check_against_measurements": "This method missed its check: for six elements, differences between mean shifts were 0.32 V off, where 0.25 was allowed and predicting no change gives 0.44. That supports a large change's direction, and not its size. The other quantities are unchecked. No measured shift was compared for B. No measured shift was compared for Ba.", "limits": "There is no silicon channel, gate metal or fixed charge, and the layer was put at the interface by hand. The potentials have no explicit long-range electrostatics. PET-MAD's energies favour large dipoles more than r²SCAN's do, so it probably exaggerates differences between layers. The slab's free faces can set its gap. The melt's height is fixed by an assumed volume for each oxide, which the added thickness mostly repeats.", "note": "This is one small glass. Its step scatters from glass to glass by 0.6 to 1.2 V, depending on the layer, so only the mean of many is a prediction. A state's shares are as the DFT code divides it among the atoms, and another division would give other shares.", "zero_of_the_shifts": "The blank only adds HfO₂ to HfO₂, which should shift nothing, yet its vacuum step lies 0.26 ± 0.05 V from that of the stack with no layer, for an unknown cause. So the zero of these shifts is unsure by about that much, and those from the blank were mostly more negative than the measured ones.", "threshold_shift_of_all_cells_V": {"mean": -1.201, "standard_error": 0.093, "cells": 127, "mean_from_the_stack_with_no_layer": -0.94}, "r2SCAN": {"vacuum_step_hafnia_less_silica_eV": -0.312, "slab_gap_eV": 4.379, "highest_filled_state_shares": {"O": 0.93, "Si": 0.02, "Hf": 0.03, "B": 0.0, "Ba": 0.02}, "lowest_empty_state_shares": {"O": 0.67, "Si": 0.17, "Hf": 0.07, "B": 0.01, "Ba": 0.09}, "threshold_shift_V": -1.054, "largest_force_left_eV_per_angstrom": 0.118, "dopants": {"B": {"effective_coordination_number": 2.95, "oxygen_bond_angstrom": 1.373, "share_of_its_oxygens_on_Si": 0.17, "share_of_its_oxygens_on_Hf": 0.5}, "Ba": {"effective_coordination_number": 5.02, "oxygen_bond_angstrom": 2.616, "share_of_its_oxygens_on_Si": 0.39, "share_of_its_oxygens_on_Hf": 0.52}}, "Si_O_Si_bridges": 45, "oxygens_on_one_Si": 6, "O_O_bonds": 0}, "structure_from_the_learned_potentials": {"cell_angstrom": [10.5, 10.5, 30.0], "elements": "O O O O O Si Si O Si Si Si Si O O O O O O Si O O O Si O Si Si O Si Si O O O O O O Si O O O O Si O O O O Si Si Si O O O Si Si Si O O O O O O O Si O O O Si O O Si Si O O Hf O O O Hf Hf O O O O Hf O O Hf O O Hf O Hf O O O Hf O O O O O Hf Hf O O O O O O O Hf O O O O O O O Hf Hf Hf Hf O O O O O Hf O O Hf Hf O O Hf Hf O O Hf Hf O Hf Hf O O B Ba O Ba O Ba Ba O B O Ba O O O Ba O O", "tags": "00011101110100101100001110110011101000110001010010101100001001111000111112211211212111211122221112222112222221121112112221112222221211211211122111111111111111111", "positions_angstrom": [[0.65, 7.372, 8.917], [7.923, 1.244, 9.146], [8.606, 9.774, 6.133], [2.409, 2.667, 13.543], [2.976, 9.618, 11.208], [7.935, 6.752, 10.25], [7.054, 9.508, 6.576], [6.647, 7.016, 11.158], [8.136, 2.847, 9.519], [5.352, 6.326, 11.794], [3.577, 5.791, 7.508], [3.857, 9.15, 12.563], [9.646, 9.429, 8.44], [1.666, 3.479, 5.581], [8.921, 8.01, 10.429], [0.365, 2.667, 7.679], [0.157, 4.688, 12.492], [1.795, 6.306, 11.323], [6.63, 6.561, 7.311], [2.725, 1.775, 7.202], [2.504, 6.864, 6.909], [7.392, 6.573, 8.756], [10.15, 8.038, 14.698], [1.342, 1.258, 11.607], [6.712, 3.634, 12.069], [6.426, 0.661, 8.883], [5.744, 0.551, 10.31], [9.378, 4.28, 11.634], [10.016, 9.482, 6.872], [9.395, 3.806, 5.808], [9.442, 3.051, 10.512], [8.808, 5.509, 10.758], [5.08, 10.253, 12.622], [0.58, 0.2, 6.689], [6.136, 2.176, 12.516], [1.262, 1.297, 7.692], [8.175, 3.65, 8.121], [7.003, 2.709, 5.882], [6.881, 3.464, 10.43], [4.317, 5.585, 10.857], [0.353, 3.848, 6.532], [1.536, 0.612, 9.121], [5.041, 6.431, 7.6], [3.815, 1.823, 11.387], [3.737, 4.37, 6.762], [1.153, 6.002, 12.826], [5.783, 1.675, 6.191], [3.136, 2.977, 6.197], [8.219, 3.773, 12.685], [4.432, 2.27, 5.464], [3.138, 9.105, 13.964], [7.929, 3.869, 6.535], [2.769, 5.261, 10.533], [1.7, 10.497, 10.636], [6.676, 9.743, 8.148], [6.801, 7.912, 6.406], [5.627, 1.62, 7.826], [6.175, 0.134, 5.749], [9.007, 1.44, 15.211], [0.434, 5.36, 7.149], [0.163, 8.031, 6.456], [10.222, 8.514, 9.628], [0.459, 9.435, 10.745], [5.925, 4.982, 12.617], [0.178, 7.183, 13.369], [0.928, 6.899, 7.362], [2.892, 5.455, 8.939], [7.207, 5.324, 6.424], [5.184, 1.09, 11.728], [2.445, 2.478, 11.996], [2.302, 3.771, 10.977], [2.313, 5.726, 13.874], [10.301, 2.498, 19.251], [1.509, 0.081, 22.523], [10.254, 8.186, 24.533], [6.778, 6.486, 20.856], [8.353, 0.586, 17.004], [3.257, 1.497, 23.007], [10.257, 6.552, 20.8], [10.31, 1.218, 20.872], [6.758, 0.128, 24.478], [10.158, 3.56, 15.478], [10.255, 6.746, 23.01], [7.46, 9.568, 15.973], [3.46, 9.108, 20.266], [8.49, 5.193, 20.286], [5.005, 7.86, 22.72], [6.828, 4.031, 20.507], [1.529, 10.288, 20.367], [6.795, 7.311, 15.537], [5.006, 9.334, 24.108], [8.517, 5.332, 22.524], [3.256, 0.128, 24.479], [8.503, 7.858, 22.722], [3.29, 2.239, 18.857], [3.242, 1.178, 20.861], [10.224, 9.147, 20.622], [6.752, 8.187, 24.536], [5.006, 2.612, 22.716], [6.757, 5.377, 24.479], [5.006, 4.083, 24.107], [1.347, 5.22, 20.399], [8.9, 9.366, 18.411], [10.259, 5.377, 24.483], [3.256, 5.379, 24.481], [3.257, 8.188, 24.534], [8.517, 0.08, 22.524], [1.508, 5.331, 22.524], [10.258, 0.126, 24.481], [10.215, 7.846, 19.013], [8.508, 1.255, 19.077], [8.506, 2.609, 22.721], [3.196, 6.171, 20.827], [1.418, 8.977, 18.719], [10.194, 4.001, 20.652], [1.505, 7.859, 22.723], [3.193, 2.068, 16.976], [3.08, 7.622, 18.9], [3.254, 6.748, 23.008], [6.754, 6.748, 23.01], [1.506, 9.333, 24.109], [4.768, 3.614, 19.225], [1.459, 1.113, 18.921], [10.142, 1.837, 17.157], [5.011, 0.085, 22.523], [10.258, 2.936, 24.531], [8.506, 9.332, 24.109], [6.754, 2.938, 24.532], [1.509, 2.609, 22.719], [1.508, 4.082, 24.108], [8.51, 10.27, 20.412], [3.258, 2.937, 24.533], [6.734, 9.318, 20.29], [5.17, 5.304, 20.378], [6.755, 1.499, 23.008], [1.381, 6.436, 18.763], [5.068, 1.012, 18.886], [8.509, 4.083, 24.108], [5.054, 10.398, 20.5], [6.728, 1.307, 20.902], [6.698, 2.483, 19.15], [10.257, 1.496, 23.007], [5.007, 5.333, 22.522], [1.737, 3.65, 19.172], [7.563, 8.391, 15.244], [9.426, 0.262, 13.003], [8.682, 6.494, 18.701], [4.174, 7.063, 15.114], [6.989, 1.931, 17.196], [2.183, 10.278, 16.237], [8.534, 5.273, 16.319], [3.702, 8.339, 17.215], [9.806, 2.348, 15.883], [4.759, 6.419, 18.785], [6.574, 8.029, 18.093], [10.206, 7.245, 16.096], [8.582, 3.752, 18.723], [8.54, 8.299, 14.244], [2.122, 3.902, 15.642], [4.59, 7.612, 12.468], [0.262, 9.523, 14.692]]}, "structure_after_r2SCAN": {"cell_angstrom": [10.5, 10.5, 30.0], "elements": "O O O O O Si Si O Si Si Si Si O O O O O O Si O O O Si O Si Si O Si Si O O O O O O Si O O O O Si O O O O Si Si Si O O O Si Si Si O O O O O O O Si O O O Si O O Si Si O O Hf O O O Hf Hf O O O O Hf O O Hf O O Hf O Hf O O O Hf O O O O O Hf Hf O O O O O O O Hf O O O O O O O Hf Hf Hf Hf O O O O O Hf O O Hf Hf O O Hf Hf O O Hf Hf O Hf Hf O O B Ba O Ba O Ba Ba O B O Ba O O O Ba O O", "tags": "00011101110100101100001110110011101000110001010010101100001001111000111112211211212111211122221112222112222221121112112221112222221211211211122111111111111111111", "positions_angstrom": [[0.65, 7.372, 8.917], [7.923, 1.244, 9.146], [8.606, 9.774, 6.133], [2.626, 2.776, 13.408], [2.956, 9.558, 11.084], [7.945, 6.697, 10.252], [7.054, 9.508, 6.576], [6.654, 6.926, 11.161], [8.106, 2.837, 9.506], [5.336, 6.261, 11.78], [3.577, 5.791, 7.508], [3.762, 9.075, 12.472], [9.646, 9.429, 8.44], [1.666, 3.479, 5.581], [8.908, 7.985, 10.428], [0.365, 2.667, 7.679], [0.145, 4.48, 12.437], [1.767, 6.199, 11.329], [6.63, 6.561, 7.311], [2.725, 1.775, 7.202], [2.504, 6.864, 6.909], [7.392, 6.573, 8.756], [9.728, 7.585, 14.55], [1.368, 1.228, 11.629], [6.642, 3.576, 12.04], [6.426, 0.661, 8.883], [5.802, 0.463, 10.33], [9.33, 4.185, 11.607], [10.016, 9.482, 6.872], [9.395, 3.806, 5.808], [9.407, 2.992, 10.478], [8.834, 5.458, 10.73], [4.967, 10.202, 12.605], [0.58, 0.2, 6.689], [6.07, 2.119, 12.48], [1.262, 1.297, 7.692], [8.175, 3.65, 8.121], [7.003, 2.709, 5.882], [6.836, 3.441, 10.399], [4.3, 5.5, 10.858], [0.353, 3.848, 6.532], [1.536, 0.612, 9.121], [5.041, 6.431, 7.6], [3.807, 1.758, 11.211], [3.737, 4.37, 6.762], [1.022, 5.854, 12.766], [5.783, 1.675, 6.191], [3.136, 2.977, 6.197], [8.146, 3.742, 12.649], [4.432, 2.27, 5.464], [2.909, 8.95, 13.782], [7.929, 3.869, 6.535], [2.755, 5.192, 10.514], [1.677, 10.49, 10.633], [6.676, 9.743, 8.148], [6.801, 7.912, 6.406], [5.627, 1.62, 7.826], [6.175, 0.134, 5.749], [8.446, 0.926, 14.86], [0.434, 5.36, 7.149], [0.163, 8.031, 6.456], [10.213, 8.503, 9.626], [0.418, 9.437, 10.745], [5.868, 4.912, 12.616], [-0.071, 6.978, 13.168], [0.928, 6.899, 7.362], [2.892, 5.455, 8.939], [7.207, 5.324, 6.424], [5.128, 1.027, 11.697], [2.482, 2.451, 11.901], [2.273, 3.688, 10.828], [2.045, 5.611, 13.934], [9.742, 1.872, 18.899], [0.935, -0.574, 22.158], [9.68, 7.532, 24.168], [6.214, 5.847, 20.465], [7.799, -0.007, 16.638], [2.682, 0.843, 22.641], [9.697, 5.916, 20.421], [9.726, 0.57, 20.504], [6.184, -0.527, 24.112], [9.866, 2.875, 15.136], [9.68, 6.092, 22.644], [6.9, 8.956, 15.605], [2.876, 8.472, 19.999], [7.944, 4.555, 19.906], [4.431, 7.206, 22.354], [6.285, 3.398, 20.092], [0.955, 9.641, 20.026], [6.496, 6.62, 15.275], [4.432, 8.679, 23.743], [7.943, 4.678, 22.158], [2.682, -0.526, 24.114], [7.929, 7.204, 22.356], [2.715, 1.635, 18.554], [2.676, 0.549, 20.513], [9.653, 8.502, 20.245], [6.178, 7.532, 24.171], [4.431, 1.958, 22.351], [6.183, 4.722, 24.113], [4.432, 3.429, 23.741], [0.774, 4.6, 20.04], [8.348, 8.748, 18.04], [9.685, 4.723, 24.118], [2.682, 4.724, 24.116], [2.683, 7.534, 24.168], [7.943, -0.574, 22.158], [0.934, 4.676, 22.159], [9.684, -0.528, 24.116], [9.673, 7.214, 18.608], [7.924, 0.632, 18.712], [7.932, 1.955, 22.356], [2.63, 5.561, 20.465], [0.884, 8.337, 18.383], [9.63, 3.362, 20.305], [0.931, 7.204, 22.357], [2.623, 1.586, 16.67], [2.539, 7.006, 18.615], [2.68, 6.094, 22.643], [6.179, 6.093, 22.644], [0.932, 8.679, 23.743], [4.185, 2.982, 18.923], [0.909, 0.473, 18.58], [9.6, 1.181, 16.82], [4.437, -0.57, 22.158], [9.684, 2.282, 24.165], [7.932, 8.678, 23.743], [6.18, 2.283, 24.167], [0.935, 1.955, 22.354], [0.934, 3.428, 23.743], [7.954, 9.636, 20.044], [2.684, 2.282, 24.168], [6.166, 8.698, 19.925], [4.61, 4.666, 20.021], [6.181, 0.845, 22.642], [0.846, 5.796, 18.387], [4.477, 0.394, 18.527], [7.935, 3.428, 23.742], [4.48, 9.763, 20.139], [6.139, 0.672, 20.535], [6.106, 1.83, 18.786], [9.683, 0.842, 22.641], [4.433, 4.679, 22.157], [1.156, 3.026, 18.826], [7.149, 7.763, 14.962], [8.888, -0.385, 12.764], [8.15, 5.852, 18.316], [3.913, 6.833, 14.929], [6.41, 1.309, 16.83], [1.72, 9.8, 16.071], [8.126, 4.584, 15.951], [3.289, 7.889, 17.069], [9.363, 1.716, 15.539], [4.17, 5.732, 18.393], [6.063, 7.344, 17.82], [9.754, 6.696, 15.884], [8.08, 3.134, 18.329], [8.145, 7.725, 13.97], [1.727, 3.616, 15.556], [4.566, 7.574, 12.383], [-0.311, 9.118, 14.68]]}, "run_times": ["melt and quench of 2 cells with the learned potential PET-MAD, 64 runs (161 atoms): 2,412 to 5,776 s each on 4 vCPUs (AMD EPYC, Intel Xeon).", "r²SCAN relaxation, 127 runs (161 atoms): 145 to 1,361 s each on 16 vCPUs (AMD EPYC, Intel Xeon).", "HSE06 single point, 4 runs (161 atoms): 415 to 1,049 s each on 16 vCPUs (AMD EPYC, Intel Xeon)."]}